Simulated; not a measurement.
{"formula": "C13H12CuN2O8", "space_group": "P-1", "property": "refractive index and optical absorption", "method": {"name": "r²SCAN+rVV10 by independent particles, moved to HSE06's gap, without excitons, local fields, phonons or spin–orbit coupling", "program": "dft", "known_error": "We have no test on magnets, and in our tests on 54 other crystals with direct gaps over 1.2 eV, it missed the refractive index measured below the gap by 3% on average."}, "notes": ["The onsets share the error of HSE06's gap. In our tests on nine magnetic oxides of copper, HSE06's gap was always wider than the measured one, by 1.4 eV on average.", "Coordinates of k are in the reciprocal axes of the conventional cell.", "The remaining notes are on the crystal's structure and ground state.", "r²SCAN binds monovalent Cu in oxides too weakly against divalent Cu and the metal, by about 0.1 eV for each Cu atom in our test against measurement. So it makes Cu₂O unstable against CuO and Cu, though the real one is stable.", "Without a U, the gap in r²SCAN+rVV10 of a compound with moments on an open d shell can be several times too narrow.", "r²SCAN+rVV10 can choose the wrong magnetic order, or give one to a crystal that really has none."], "caution": "Some of these results are doubtful; see the notes after them.", "values": {"refractive_index_at_long_wavelengths": 1.72, "electronic_permittivity": 2.94, "refractive_index_at_589_nm": 1.75, "refractive_index_at_589_nm_by_polarisation": {"at 32° from a": 1.47, "at 12° from c": 1.85, "at 21° from b": 1.89}, "birefringence_at_long_wavelengths": 0.386, "birefringence_at_589_nm": 0.419, "abbe_number": 31, "onset_of_direct_absorption_at_1_per_μm_eV": 3.86, "onset_above_band_gap_eV": 0.01, "onset_of_direct_absorption_at_10_per_μm_eV": 4.78, "direct_absorption_at_589_nm_per_μm": 0, "efficiency_of_an_ideal_solar_cell_0.5_μm_thick_by_direct_absorption_percent": 0.0}, "structure": {"cell": {"a": 7.018, "b": 9.371, "c": 11.099, "alpha": 106.9, "beta": 91.2, "gamma": 103.48}, "sites": [["N", "2i", 0.1736, 0.1879, 0.485], ["N", "2i", 0.2954, 0.2794, 0.8374], ["H", "2i", 0.0315, 0.6648, 0.712], ["H", "2i", 0.009, 0.0954, 0.1316], ["H", "2i", 0.077, 0.3859, 0.516], ["H", "2i", 0.1468, 0.7632, 0.0104], ["H", "2i", 0.2445, 0.5393, 0.105], ["H", "2i", 0.2624, 0.9848, 0.4385], ["H", "2i", 0.3447, 0.5904, 0.6438], ["H", "2i", 0.3309, 0.6974, 0.3388], ["H", "2i", 0.3689, 0.3576, 0.1924], ["H", "2i", 0.4201, 0.7673, 0.671], ["H", "2i", 0.4048, 0.6491, 0.4529], ["H", "2i", 0.4374, 0.1204, 0.0454], ["Cu", "2i", 0.2772, 0.2467, 0.6608], ["C", "2i", 0.0323, 0.2552, 0.3181], ["C", "2i", 0.0551, 0.1219, 0.2311], ["C", "2i", 0.0924, 0.284, 0.4439], ["C", "2i", 0.136, 0.021, 0.2738], ["C", "2i", 0.1619, 0.875, 0.1867], ["C", "2i", 0.1936, 0.501, 0.839], ["C", "2i", 0.1948, 0.0584, 0.4018], ["C", "2i", 0.2545, 0.4051, 0.913], ["C", "2i", 0.2763, 0.4363, 0.0432], ["C", "2i", 0.345, 0.3333, 0.0908], ["C", "2i", 0.3557, 0.1771, 0.88], ["C", "2i", 0.3816, 0.0426, 0.7729], ["C", "2i", 0.3845, 0.2012, 0.0092], ["O", "2i", 0.13, 0.864, 0.0666], ["O", "2i", 0.148, 0.6221, 0.8917], ["O", "2i", 0.196, 0.4476, 0.7187], ["O", "2i", 0.2059, 0.7744, 0.223], ["O", "2i", 0.3435, 0.05, 0.6617], ["O", "2i", 0.4205, 0.6677, 0.6095], ["O", "2i", 0.4335, 0.9355, 0.7967], ["O", "2i", 0.4174, 0.6412, 0.3627]], "relaxed_in": "r²SCAN+rVV10", "starting_structure": "a measured one from the Crystallography Open Database"}, "ground_state": {"method": "r²SCAN+rVV10", "program": "dft", "energy_above_hull_meV_per_atom": 181, "magnetic_order": "antiferromagnetic", "kind_of_order_is_decided_in_this_method": false}, "notes_on_the_results": {"notes": ["Every transition is moved up by 2.04 eV, which makes the least direct gap 3.86 eV, as in HSE06. That is also its band gap.", "The transition across r²SCAN+rVV10's least direct gap, at the zone-boundary point k = (0, 0.5, −0.5), is forbidden or nearly so: its Kane energy 2|p|²/m is under 0.01 eV. The first transition at that point whose mean Kane energy is 1 eV or more lies 2.43 eV higher.", "Some polarisation reaches 1 per μm at 3.86 eV, but from 4.12 to 4.46 eV none does, and only at 4.83 eV do they all. The first polarisation lies at 37° from c and the last at 30° from a, 78° apart. In between, the strongest absorption falls back to 0.00 per μm, at 4.26 eV.", "Up to 11 eV, the mean ε₂, smoothed by 0.1 eV, has peaks of 1.3 at 5.2 eV, 4.4 at 6.7 eV and 1.2 at 10.2 eV.", "The shift exceeds the gap that it corrects, so the strength of the absorption near the edge is uncertain. Where that absorption is strong, the index is uncertain too, even at long wavelengths. In a magnet one shift for all transitions is crude, and those within an ion's own shell, which colour many such crystals, are missing. Local fields, which are strong in a molecule or a molecular ion, would lower the index most along its bonds, and can halve the birefringence, though they hardly changed a carbonate's.", "A weaker band lies below the main absorption, and the onset at 1 per μm may be either's.", "The remaining notes are on the crystal's structure and ground state.", "Its volume ends 7% smaller than in the measured structure from which it began. The calculation leaves out thermal and zero-point expansion.", "The magnetic order is undecided, since the lowest states are too close to rank with confidence.", "The gap depends on the order: in r²SCAN+rVV10 and on the same k-points, another state, with a net moment of 1.0 μB per formula unit, has a gap that is 0.06 eV narrower."]}, "run_times": {"this_property": ["HSE06 single point with band energies (72 atoms, 12 k-points, bands at 7 k-points, spin-polarised): 3.4 min on 32 vCPUs (Intel Xeon).", "r²SCAN+rVV10 single point with independent-particle optics (72 atoms, 72 k-points, 36-point k-mesh for the optics, 309 bands, k·p interpolation between the k-points, spin-polarised): 8.9 min on 16 vCPUs (Intel Xeon).", "r²SCAN+rVV10 single point with independent-particle optics (72 atoms, 72 k-points, 1 k-point for the optics, 92 empty bands, spin-polarised): 13 min on 16 vCPUs (Intel Xeon).", "Together these used 7.5 vCPU-hours."]}}